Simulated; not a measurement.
{"formula": "Sr2Rh2O7", "space_group": "Fd-3m", "property": "magnetic moments under pressure", "method": {"name": "r²SCAN, from cells of slightly less and more volume with the shape and atoms relaxed, at 0 K", "program": "dft", "known_error": "In our tests of r²SCAN on three strongly magnetic metals, the net moment's fall with pressure was within 12% of the measured one in two of them, but three times too small in YFe₂, and in 29 crystals whose d ln m/d ln V was 1 or more, another meta-GGA found no magnetic order in half, and typically differed by a factor of two in the rest."}, "notes": ["The remaining notes are on the crystal's structure and ground state.", "Without a U, r²SCAN can turn an insulating oxide or halide with moments into a metal.", "r²SCAN can give a metal moments that are too large, or that the real one lacks, and can choose the wrong order."], "caution": "Some of these results are doubtful; see the notes after them.", "structure": {"origin_choice": 2, "cell": {"a": 10.438}, "sites": [["Sr", "16c", 0, 0, 0], ["Rh", "16d", 0.5, 0.5, 0.5], ["O", "8a", 0.125, 0.125, 0.125], ["O", "48f", 0.432, 0.125, 0.125]], "relaxed_in": "r²SCAN", "starting_structure": "a calculated one from the Alexandria database"}, "values": {"log_moment_slope_with_log_volume": 0.04, "hydrostatic_bulk_modulus_GPa": 154}, "ground_state": {"method": "r²SCAN", "program": "dft", "energy_above_hull_meV_per_atom": 79, "magnetic_order": "ferromagnetic"}, "notes_on_the_results": {"notes": ["With 2% less and more volume (steps of 0.02 in ln V), and the shape and atoms relaxed, in the same magnetic order, the pressure changes by +3.21 and −2.93 GPa, which is a bulk modulus of 154 GPa.", "The integral of the spin density's size, which is 0.37 μB per atom, changes by −0.09% when squeezed and by +0.09% when stretched, so d ln m/d ln V is 0.04. The net moment doesn't change.", "Its elastic constants didn't settle whether the structure is mechanically stable, and these results are for it with its symmetry kept.", "The remaining notes are on the crystal's structure and ground state.", "The Rh ions lie on a symmetry axis and, by a rough count from the net moment, may have their d level partly filled. Uniform strains that split it led to no clearly lower state, but no run started from a Jahn–Teller distortion that alternates from ion to ion. So r²SCAN could have missed a gap that needs such a distortion, or an order of the orbitals or charges.", "The ground state leaves out spin–orbit coupling, which is strong on Rh, and can change or remove the moments, and with them the order and any gap."]}, "run_times": {"this_property": ["r²SCAN relaxation in a fixed cell, 3 runs (22 atoms, 7×7×7 k-mesh, spin-polarised): from 30 s to 54 s (both of those: 3 steps) on 16 vCPUs (Intel Xeon), summing to 1.9 min."]}}